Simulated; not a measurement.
{"formula": "W2FeB2", "space_group": "Immm", "property": "magnetocrystalline anisotropy and orbital moments", "method": {"name": "r²SCAN with spin–orbit coupling, in the projected form, by second variation, summed by tetrahedra", "program": "dft", "known_error": "On 20 ferromagnetic metals in our tests, given their measured structures and orders, it had the measured easy direction for 16 and the anisotropy constant within a factor of two for 10, but another order can reverse its sign. r²SCAN has no unique form for spins that can tilt. On 60 random magnets with small cells, in the DFT code but with smearing, older PAW data and coarser k-meshes, the spin–orbit part in its multicollinear form, which we trust less, differed from the projected form's by a median of 21%, and had the other sign for 6. In the projected form, second variation came within 10% of self-consistent runs for 56 of the 58 of those that had both."}, "notes": ["With so heavy an element, second variation can be a third off a self-consistent result.", "The anisotropy is for 0 K, and includes the dipolar energy. We haven't tested the orbital moments against measurements.", "The remaining notes are on the crystal's structure and ground state.", "A real form can lie above another if it is made at high pressure or temperature. DFT can also misrank two forms, as r²SCAN puts rutile above anatase, and hcp Co above bcc.", "r²SCAN puts the magnetic metals Cr, Fe and Co too low in energy beside many of their compounds, so one that has been made can seem unstable, most of all where that element is among its competing phases.", "r²SCAN can give a metal moments that are too large, or that the real one lacks, and can choose the wrong order."], "caution": "The crystal's structure or ground state is in some doubt; see the notes after the results.", "values": {"anisotropy_constant_MJ_per_m3": 5.42, "anisotropy_energy_meV_per_magnetic_atom": 1.7, "easy_axis": "a", "hard_axis": "[0 1 0.02]", "direction_is_clear_of_the_k_point_error": true, "orbital_moments_μB": {"spins along a": {"W": -0.011, "Fe": 0.154}, "spins along [0 −0.06 1]": {"W": -0.007, "Fe": 0.101}}}, "structure": {"cell": {"a": 3.12, "b": 4.64, "c": 7.143}, "sites": [["W", "4i", 0, 0, 0.2967], ["Fe", "2b", 0, 0.5, 0.5], ["B", "4g", 0, 0.3027, 0]], "relaxed_in": "r²SCAN", "starting_structure": "a calculated one from the Materials Project"}, "ground_state": {"method": "r²SCAN", "program": "dft", "energy_above_hull_meV_per_atom": 16, "magnetic_order": "antiferromagnetic", "kind_of_order_is_decided_in_this_method": false}, "notes_on_the_results": {"notes": ["In the calculated order, spins are parallel out to 3.12 Å, and opposed in half of the Fe–Fe pairs at 4.54 Å and in all at 4.64 Å. The real crystal's pattern can be another.", "Spin–orbit coupling is added to the collinear state by second variation. In r²SCAN the spin moments within atomic spheres are W ±0.05, Fe ±1.63 μB.", "The easiest direction is a. Spins along [0 −0.06 1] cost 1.75 meV per magnetic atom more, and along [0 1 0.02], the hardest, 3.05. The barrier between the first two is K = 5.42 MJ/m³, to within about 0.11 from the k-points and how they are summed. The order has less symmetry than the crystal, and this is for the domain whose spins are reversed by the shortest step along [1 1 −1] and kept by that along [111].", "In meV per magnetic atom, the energy along [0 −0.06 1] less that along a is made of +1.80 from spin–orbit coupling in second variation with smearing, −0.06 from removing the smearing and +0.01 from the dipolar fields between the atoms (without a sample's shape). Half the change in each element's spin–orbit energy is W +1.87, Fe −0.15, B +0.00. That splits what two elements cause together equally between them, and would add up to the first part if second order were exact.", "Orbital moments are means over a site's atoms, projected on orthogonalised (Löwdin) atomic orbitals, in second variation, and positive where parallel to the atom's spin.", "The dipolar part is summed over the spin density of the run without spin–orbit coupling. It leaves out each atom's field on itself, taking an atom to be all the points that lie nearest to it.", "In its projected form, r²SCAN sees the spin density only along the direction that is being tested, so a tilt of the spins away from that direction has no exchange field.", "The finest k-mesh has 3,200 points. The directions' energies are summed on it by tetrahedra, which have no smearing but converge more slowly with the k-mesh. The density, the spin and orbital moments and the elements' shares have a Gaussian smearing of 0.1 eV. The PAW data and the cutoff, of 561 eV, are the defaults of the DFT code.", "The remaining notes are on the crystal's structure and ground state.", "The crystal lies 16 meV per atom above another structure of this formula, one from the Materials Project in space group P4/mbm.", "The magnetic order is undecided, since the lowest states are too close to rank with confidence.", "In its magnetic order, a distortion strains the crystal by up to 0.3%, which is averaged out in the structure that is given."]}, "run_times": {"this_property": ["r²SCAN single point (10 atoms, 400 k-points, spin-polarised): 30 s on 4 vCPUs (Intel Xeon).", "NumPy and SciPy, dipolar sum over the spin density: 6 s on 4 vCPUs (Intel Xeon).", "r²SCAN single point with force-theorem magnetic anisotropy, continued from the converged state (10 atoms, 400 k-points, 3,200-point k-mesh for the non-self-consistent bands, spin-polarised): 9.9 min on 4 vCPUs (Intel Xeon).", "Together these used 42 vCPU-minutes."]}}